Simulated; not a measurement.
{"formula": "Fr2VAs2", "space_group": "Ibam", "property": "magnetocrystalline anisotropy and orbital moments", "method": {"name": "r²SCAN with spin–orbit coupling, in the projected form, by second variation", "program": "dft", "known_error": "Our tests hardly cover such a crystal, and so don't give its error. r²SCAN has no unique form for spins that can tilt. On 60 random magnets with small cells, in the DFT code but with older PAW data and coarser k-meshes, the spin–orbit part in its multicollinear form, which we trust less, differed from the projected form's by a median of 21%, and had the other sign for 6. In the projected form, second variation came within 10% of self-consistent runs for 56 of the 58 of those that had both."}, "notes": ["These values belong to the calculated collinear order, which may well not be the real one, and another order would have others.", "In the calculated order, spins are parallel out to 6.37 Å, and opposed in all of the V–V pairs at 7.85 Å and in half at 8.34 Å. The real crystal's pattern can be another.", "With so heavy an element, second variation can be a third off a self-consistent result.", "None of the insulators with first-row d³ or high-spin d⁵ ions that we set against measurement had a measured anisotropy over 0.3 meV per magnetic atom. Where the calculated one was larger, PBE and r²SCAN have differed by as much as a factor of two or three.", "The anisotropy is for 0 K, and includes the dipolar energy. We haven't tested the orbital moments against measurements.", "The remaining notes are on the crystal's structure and ground state.", "Nearly all the compounds of Fr from which the hull is built are copies of like elements' compounds, so a missing competing phase is likelier than usual.", "r²SCAN+rVV10 can choose the wrong magnetic order, or give one to a crystal that really has none."], "caution": "Some of these results are doubtful; see the notes after them.", "values": {"anisotropy_constant_MJ_per_m3": 0.29, "anisotropy_energy_meV_per_magnetic_atom": 0.33, "easy_axis": "c", "hard_axis": "[1 −0.54 0]", "direction_is_clear_of_the_known_error": null, "orbital_moments_μB": {"spins along c": {"V": -0.047, "As": 0.007}, "spins along [1 0.53 0]": {"V": -0.029, "As": 0.005}}}, "structure": {"cell": {"a": 7.853, "b": 14.708, "c": 6.371}, "sites": [["Fr", "8j", 0.155, 0.344, 0], ["V", "4a", 0, 0, 0.25], ["As", "8j", 0.1639, 0.0879, 0]], "relaxed_in": "r²SCAN+rVV10", "starting_structure": "a guess, made by putting other elements into another crystal's structure, with its cell estimated from like compounds, by learned potentials and a fit to DFT's volumes"}, "ground_state": {"method": "r²SCAN+rVV10", "program": "dft", "energy_above_hull_meV_per_atom": 0, "magnetic_order": "antiferromagnetic", "kind_of_order_is_decided_in_this_method": false}, "notes_on_the_results": {"notes": ["These values may be far off, even in sign, since it is an insulator whose V has 0 of one spin's d orbitals, and none of the other's, over 80% full.", "Spin–orbit coupling is added to the collinear state by second variation. In r²SCAN the spin moments within atomic spheres are V ±1.36, As ±0.15 μB. Without spin–orbit coupling, and on a rough k-mesh, the gap is about 0.2 eV.", "The easiest direction comes out as c. Spins along [1 0.53 0] cost 0.331 meV per magnetic atom more, and along [1 −0.54 0], the hardest, 0.362. The barrier between the first two is K = 0.288 MJ/m³, to within about 0.002 from the k-points and their smearing. In our tests on insulators semilocal functionals have missed by as much as this K, so which direction is easiest is in some doubt. The order has less symmetry than the crystal, and this is for the domain whose spins are reversed by the shortest step along [1 −1 1] and kept by that along [111].", "In meV per magnetic atom, the energy along [1 0.53 0] less that along c is made of +0.320 from spin–orbit coupling in second variation and +0.011 from the dipolar fields between the atoms (without a sample's shape). Half the change in each element's spin–orbit energy is Fr −0.046, V +0.070, As +0.300. That splits what two elements cause together equally between them, and would add up to the first part if second order were exact.", "Orbital moments are means over a site's atoms, projected on orthogonalised (Löwdin) atomic orbitals, in second variation, and positive where parallel to the atom's spin.", "The dipolar part is summed over the spin density of the run without spin–orbit coupling. It leaves out each atom's field on itself, taking an atom to be all the points that lie nearest to it. With touching spheres as the atoms, it would be +0.008 meV per magnetic atom, in place of +0.011.", "In its projected form, r²SCAN sees the spin density only along the direction that is being tested, so a tilt of the spins away from that direction has no exchange field.", "The finest k-mesh has 200 points, with a smearing of 0.05 eV. The directions are compared by their free energies at that smearing. The PAW data and the cutoff, of 429 eV, are the defaults of the DFT code.", "The remaining notes are on the crystal's structure and ground state.", "The magnetic order is undecided, since the lowest states are too close to rank with confidence.", "The ground state's band edges weren't searched for again with spin–orbit coupling, so its gap with that may be too wide.", "Calculated moments can open a gap as narrow as this crystal's in one that is really a metal, as r²SCAN's do in TaSe₂, though a real gap may also be wider."]}, "run_times": {"this_property": ["r²SCAN single point (20 atoms, 25 k-points, spin-polarised): 57 s on 8 vCPUs (Intel Xeon).", "NumPy and SciPy, dipolar sum over the spin density: 25 s on 8 vCPUs (Intel Xeon).", "r²SCAN single point with force-theorem magnetic anisotropy, continued from the converged state, 2 runs (20 atoms, 25 k-points, spin-polarised): 3.6 min and 13 min (200-point k-mesh for the non-self-consistent bands) on 8 vCPUs (Intel Xeon).", "Together these used 2.4 vCPU-hours."]}}